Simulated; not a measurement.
{"formula": "CuMg2GaSe4", "space_group": "I-42m", "property": "lattice thermal conductivity", "of": {"temperature_K": 600}, "method": {"name": "the phonons' Boltzmann equation with three-phonon, four-phonon and isotope scattering, and wave-like tunnelling between branches, on forces from r²SCAN", "program": "The DFT code, phono3py 4.13 and FourPhonon 1.3, with our own scripts for the force constants", "known_error": "In our tests near 300 K, some in PBEsol, crystals that were too anharmonic for this method or had imaginary modes came out at 0.3 to 4 times the measured value."}, "notes": ["The crystal is taken as perfectly ordered, and any mixing of its elements on one kind of site, as in a solid solution, would usually lower the conductivity, and greatly if their masses differ widely.", "Wavevectors q are in the reciprocal axes of the conventional cell.", "The remaining notes are on the crystal's structure and ground state.", "r²SCAN puts Cu's and Ag's filled d levels too high, so such a compound's gap is typically 0.6 to 1.1 eV too narrow, and can close."], "caution": "Some of these results are doubtful; see the notes after them.", "structure": {"cell": {"a": 5.779, "c": 11.509}, "sites": [["Cu", "2a", 0, 0, 0], ["Mg", "4d", 0, 0.5, 0.25], ["Ga", "2b", 0, 0, 0.5], ["Se", "8i", 0.2481, 0.2481, 0.3837]], "relaxed_in": "r²SCAN", "starting_structure": "a calculated one, made by putting other elements into a structure from the Materials Project or the Crystallography Open Database and relaxing it with the learned potential PET-OMat"}, "values": {"conductivity_W_per_m_K": null}, "ground_state": {"method": "r²SCAN", "program": "dft", "energy_above_hull_meV_per_atom": 30, "magnetic_order": "none"}, "notes_on_the_results": {"notes": ["The conductivity isn't settled, since in displacements as large as thermal motion's at 600 K the cubic forces are 30.3% of the harmonic ones, and we trust force constants of the lattice at rest only up to 30%. Its phonons' widths are on average 4.2% of their frequencies. The fitted force constants give no imaginary phonon.", "The solution itself came to 2.60 W/(m K), as a mean over directions. That and the figures below may be far off, and count as no values. In our tests, crystals that were too anharmonic mostly came out at 0.4 to 0.9 times their measured conductivities, but CuI at 4 times. The force constants were fitted to the forces in 140 randomly displaced supercells, with Born charges found by perturbation theory with r²SCAN.", "By direction, the solution came to 2.66 W/(m K) in the plane of a and b, and 2.48 along c.", "The heat capacity is 1.69 MJ/(m³ K). In displacements as large as classical thermal motion's, the cubic forces are 30% of the harmonic ones. The strongest bonds set that figure, which says little of a loosely held atom. Over all the modes, most of which carry little heat, the phonons' widths are on average 4.2% of their frequencies, and would be 2.1% without four-phonon scattering. Four-phonon collisions make 27% of the scattering of those that carry the heat.", "Half of the heat is carried by phonons below 35 cm⁻¹, and nine tenths below 91, in a spectrum that reaches 342 and whose widest gap runs from 193 to 224. Half is carried by free paths of over 42 nm, in modes that hold 0.86% of the heat capacity. Half is carried by phonons that are faster than 2.2 km/s, and half by those that live longer than 17 ps. These medians follow whichever modes still carry the heat, so more scattering can raise them.", "By frequency, in steps of 20 cm⁻¹ from zero, the shares of the heat are 17, 42, 24, 4, 5 and 4%, with 4% above 120. By branch, counted from the lowest at each wavevector, the first 6 carry 37, 31, 16, 1, 1 and 1%, and the other 18 together 13%.", "These are the 8 modes with the largest shares of the heat on this mesh of 1,210 wavevectors, each with its number of equivalent wavevectors, its frequency, speed and lifetime, and their joint share: branch 1 at q = (1/11, 0, 0), ×4, 13 cm⁻¹, 2.5 km/s, 140 ps, 4.5%; branch 3 at q = (1/11, 0, 0), ×4, 22 cm⁻¹, 4.1 km/s, 36 ps, 3.1%; branch 3 at q = (1/11, 0, 1/5), ×8, 35 cm⁻¹, 4.2 km/s, 17 ps, 2.8%; branch 2 at q = (1/11, 0, 1/5), ×8, 22 cm⁻¹, 2.7 km/s, 40 ps, 2.7%; branch 3 at q = (0, 0, 1/5), ×2, 25 cm⁻¹, 4.2 km/s, 42 ps, 2.2%; branch 1 at q = (1/11, 0, 1/5), ×8, 14 cm⁻¹, 1.8 km/s, 72 ps, 2.2%; branch 1 at q = (0, 0, 1/5), ×2, 14 cm⁻¹, 2.4 km/s, 120 ps, 2.1%; branch 2 at q = (0, 0, 1/5), ×2, 14 cm⁻¹, 2.4 km/s, 120 ps, 2.1%. The modes nearest Γ also stand for the longer waves that the mesh misses, so their shares, and those of the lowest frequencies, depend on the mesh. The four-phonon rates are sampled at random, so the lifetime and share of a mode that is scattered mostly that way can be far off.", "It would be 38% higher without four-phonon scattering, 1% higher with one isotope of each element, and the same by relaxation times, which treat every collision as resisting the flow. Tunnelling between modes gives 7% of it, or 0.18 W/(m K), which is left out of the shares of the heat above. Our own correction for the longest sound waves, which phono3py's mesh samples poorly, gives 12% of the conductivity. In grains of 100 nm, whose walls scatter every phonon, it is 1.76 W/(m K), or 68% as much. Of the heat in those grains, tunnelling aside, half is carried below 44 cm⁻¹ and nine tenths below 104, and the lowest three branches carry 76%. With the bulk crystal's tunnelling, the conductivity within such a grain is 1.85 W/(m K) along a, 1.85 along b and 1.56 along c. Tunnelling isn't calculated again for the mean values without four-phonon scattering, with one isotope of each element and in grains, but is held at 0.18 W/(m K).", "By the fitted force constants, the lowest optical mode at Γ is 68 cm⁻¹, moving the atoms mostly perpendicular to c, with 51% of its kinetic energy on Se, 35% on Cu and 13% on Mg; and the lowest mode of the waves that double the cell, at the zone-boundary point q = (0, 0, 1), is 49 cm⁻¹, moving the atoms mostly perpendicular to c, with 50% of its kinetic energy on Se, 31% on Cu and 16% on Ga.", "At 600 K its phonons are strongly damped. Heat then also shifts their frequencies, which is left out, and can change the value by a third or more.", "A separate calculation of its harmonic spectrum, by frozen waves, found no imaginary mode at its own wavevectors."]}, "run_times": {"this_property": ["Drawing of randomly displaced supercells: 2 s on 4 vCPUs (Intel Xeon).", "r²SCAN single point, 48 runs: from 7 s (32 atoms, 12 k-points) to 32 s (40 atoms, 9 k-points) on 16 vCPUs, summing to 10 min.", "r²SCAN single point, 96 runs: from 12 s (24 atoms, 12 k-points) to 2.7 min (40 atoms, 9 k-points) on 4 vCPUs, summing to 54 min.", "r²SCAN DFPT permittivity and Born charges with their ground state (8 atoms, 147 k-points, further k-points of its own for the field's response): 74 s on 4 vCPUs (AMD EPYC 9R45).", "phono3py and FourPhonon, phonon Boltzmann transport with three-phonon scattering and randomly sampled four-phonon processes, after a fit of force constants to given forces (8 atoms, 1,210 three-phonon q-points): 2.5 min on 16 vCPUs (Intel Xeon).", "Together these used 7.0 vCPU-hours."]}}